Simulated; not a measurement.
{"formula": "LiScP2O7", "space_group": "P2_1", "property": "dielectric response", "method": {"name": "r²SCAN perturbation theory, at 0 K", "program": "dft", "known_error": "In our tests against measurements, in r²SCAN, electronic permittivities under 5, in transition metals' compounds, were typically 10% off (4 crystals), and static ones under 20 were 4% off (85, mostly measured at room temperature)."}, "notes": ["The indices and the reflectance, at normal incidence, hold well below the gap and above the vibrations, and the polarisability is by Clausius and Mossotti's relation. A single permittivity is a mean over directions, and the single index and the reflectance follow from the mean electronic permittivity. The principal indices are listed lowest first, and the birefringence is their spread.", "Tensors have x along a and y in the plane of a and b, and a Born tensor is that of the atom at its site's listed position, with a row for each direction of the field. An element's sites are numbered in the structure's order.", "The listed frequencies are harmonic, at Γ and transverse, with each degenerate set given once. Stability away from Γ wasn't calculated.", "The static permittivity is for a cell that keeps its shape, so it leaves out any part from a piezoelectric strain.", "The remaining notes are on the crystal's structure and ground state.", "The gap in r²SCAN is typically 20 to 30% too narrow, by our tests."], "structure": {"cell": {"a": 4.942, "b": 8.392, "c": 7.066, "beta": 109.56}, "sites": [["Li", "2a", 0.1831, 0, 0.1604], ["Sc", "2a", 0.2142, 0.3543, 0.2321], ["P", "2a", 0.2086, 0.0684, 0.5782], ["P", "2a", 0.4044, 0.676, 0.0325], ["O", "2a", 0.0523, 0.5301, 0.3657], ["O", "2a", 0.1377, 0.1522, 0.3765], ["O", "2a", 0.2025, 0.8185, 0.992], ["O", "2a", 0.2419, 0.5192, 0.0145], ["O", "2a", 0.3988, 0.1974, 0.7364], ["O", "2a", 0.3914, 0.9221, 0.5838], ["O", "2a", 0.3966, 0.1762, 0.0912]], "relaxed_in": "r²SCAN", "starting_structure": "a measured one from the Crystallography Open Database"}, "values": {"static_permittivity": 6.89, "electronic_permittivity": 2.67, "ionic_permittivity": 4.22, "refractive_index": 1.63, "principal_refractive_indices": [1.614, 1.635, 1.651], "birefringence": 0.037, "reflectance_below_the_gap": 0.058, "electronic_polarisability_Å3_per_formula_unit": 11.8, "static_permittivity_tensor": [[7.12, 0, 0.04], [0, 6.66, 0], [0.04, 0, 6.88]], "electronic_permittivity_tensor": [[2.72, 0, -0.02], [0, 2.67, 0], [-0.02, 0, 2.61]], "born_charges_e": [{"site": "Li", "mean": 1.1, "tensor": [[1.03, 0.03, 0.02], [-0.06, 1.12, 0.11], [-0.02, 0.12, 1.15]]}, {"site": "Sc", "mean": 3.92, "tensor": [[4.15, -0.38, -0.1], [0.56, 4.12, 0.2], [-0.17, -0.15, 3.48]]}, {"site": "P1", "mean": 3.84, "tensor": [[3.98, -0.13, -0.2], [0.35, 3.55, -0.75], [0.07, -0.27, 4.0]]}, {"site": "P2", "mean": 3.69, "tensor": [[3.86, -0.07, 0.04], [0.29, 3.61, -0.72], [-0.1, -0.66, 3.58]]}, {"site": "O1", "mean": -1.81, "tensor": [[-2.62, 0.84, 0.68], [0.75, -1.54, -0.48], [0.44, -0.35, -1.28]]}, {"site": "O2", "mean": -1.9, "tensor": [[-1.18, -0.2, 0.28], [-0.35, -2.04, 1.04], [0.34, 1.1, -2.49]]}, {"site": "O3", "mean": -1.77, "tensor": [[-1.95, 0.62, -0.51], [0.7, -1.91, 0.36], [-0.52, 0.39, -1.44]]}, {"site": "O4", "mean": -1.77, "tensor": [[-1.6, -0.65, 0.11], [-0.72, -2.3, 0.48], [0.12, 0.53, -1.41]]}, {"site": "O5", "mean": -1.74, "tensor": [[-1.23, -0.21, -0.6], [-0.24, -1.34, -0.57], [-0.61, -0.54, -2.64]]}, {"site": "O6", "mean": -1.77, "tensor": [[-2.16, 0.79, -0.48], [0.79, -1.75, 0.43], [-0.42, 0.28, -1.41]]}, {"site": "O7", "mean": -1.79, "tensor": [[-2.28, 0.3, 0.77], [0.42, -1.54, -0.44], [0.87, -0.38, -1.55]]}], "infrared_active_frequencies_cm-1": [90, 107, 125, 148, 156, 157, 162, 181, 185, 190, 198, 210, 217, 235, 251, 258, 267, 278, 306, 308, 322, 327, 328, 332, 349, 367, 367, 379, 380, 406, 422, 423, 435, 455, 478, 504, 504, 529, 535, 540, 546, 556, 569, 583, 600, 613, 626, 749, 773, 926, 931, 1023, 1027, 1066, 1072, 1082, 1086, 1089, 1100, 1113, 1122, 1130, 1215], "permittivity_that_each_adds": [0.05, 0.03, 0.02, 0.04, 0.0, 0.0, 0.0, 0.0, 0.06, 0.08, 0.11, 0.08, 0.0, 0.04, 0.56, 0.01, 0.0, 0.04, 0.05, 0.04, 0.0, 0.27, 0.3, 0.17, 0.55, 0.0, 0.12, 0.38, 0.02, 0.02, 0.02, 0.0, 0.02, 0.1, 0.0, 0.01, 0.0, 0.04, 0.01, 0.11, 0.0, 0.0, 0.08, 0.02, 0.09, 0.0, 0.0, 0.02, 0.0, 0.16, 0.01, 0.0, 0.0, 0.12, 0.03, 0.0, 0.04, 0.05, 0.0, 0.17, 0.02, 0.02, 0.01], "other_optical_frequencies_cm-1": [], "highest_polar_longitudinal_frequency_cm-1": 1258}, "ground_state": {"method": "r²SCAN", "program": "dft", "energy_above_hull_meV_per_atom": 0, "magnetic_order": "none"}, "notes_on_the_results": {"notes": ["Of the 4.22 that the ions add to the mean permittivity, 0.56 comes from the vibration at 251 cm⁻¹ (kinetic energy 34% Sc, 33% Li and 31% O), 0.55 from that at 349 cm⁻¹ (60% Li and 27% O) and 0.38 from that at 379 cm⁻¹ (61% O and 32% Sc). The lowest vibration that adds 0.1 or more is at 198 cm⁻¹ (60% O, 27% Sc and 12% P), and adds 0.11. The polar vibrations' mean frequency, weighted by what each adds and taken over inverse squares, is 322 cm⁻¹. That leaves out those under 148 cm⁻¹, which together add only 0.10.", "The lowest optical vibration's kinetic energy is 62% O and 31% P, and the highest one's 59% O and 40% P."]}, "run_times": {"this_property": ["r²SCAN DFPT Γ-point phonons, permittivity and Born charges with their ground state (22 atoms, 40 k-points, further k-points of its own for the field's response): 60 s on 16 vCPUs (AMD EPYC)."]}}